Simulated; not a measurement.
{"formula": "Ag2In2Te3S", "space_group": "C2", "property": "point defect", "of": {"defect": "Te vacancy", "site": ["Te", "2a", 0, 0.735, 0]}, "method": {"name": "HSE06 supercell at one k-point, with the atoms held where r²SCAN+rVV10 left them after a search in PBEsol, and corrected for its size", "program": "VASP 6.6.1, with our DFT code for the band gap and the permittivities, and pydefect 0.10.1 for the correction", "known_error": "Seven anion vacancies' levels were 0.5 eV from measured ones on average."}, "notes": ["Charges from +2 to −2 were calculated, in a supercell of 48 atoms whose images lie 11.8 Å apart. There, at one mean-value k-point, away from Γ, VASP relaxed 14 defect structures with PBEsol, and then, with r²SCAN+rVV10, the best at each charge that the defect held. A relaxation stops, often at its first step in the second functional, once it is predicted to gain under 4 meV more in the first or 8 meV in the second, and that gain is counted. One that runs out of steps may have up to 50 meV left. The size correction (after Kumagai and Oba) uses a static permittivity of 11.6 to 12.4 by axis. Of two sites it is on the one that is lowest at a charge of +2, by 0.23 eV in PBEsol. Its other charges were started only there, and on another site its levels may differ.", "Only the nearest neighbours are listed, so longer bonds may be left out.", "The remaining notes are on the crystal's structure and ground state.", "r²SCAN+rVV10 puts Cu's and Ag's filled d levels too high, so such a compound's gap is typically 0.6 to 1.1 eV too narrow, and can close.", "With spin–orbit coupling a gap in r²SCAN+rVV10 is usually too narrow, so it needn't be nearer the real one than the gap without."], "caution": "Some of these results are doubtful; see the notes after them.", "structure": {"cell": {"a": 13.753, "b": 6.366, "c": 6.272, "beta": 116.12}, "sites": [["Ag", "4c", 0.1113, 0, 0.8247], ["In", "4c", 0.1216, 0.4691, 0.3816], ["Te", "2a", 0, 0.735, 0], ["Te", "4c", 0.248, 0.2225, 0.2353], ["S", "2b", 0, 0.2532, 0.5]], "relaxed_in": "r²SCAN+rVV10", "starting_structure": "a calculated one, made by putting other elements into a structure from the Materials Project or the Crystallography Open Database and relaxing it with the learned potential PET-OMat"}, "values": {"host_band_gap_eV": 1.06, "stable_charges": [2, 0], "further_charges_may_be_stable": true, "transition_levels": [{"charges": "+2/0", "above_valence_band_eV": 0.29, "below_conduction_band_eV": 0.77}]}, "ground_state": {"method": "r²SCAN+rVV10", "program": "our DFT code", "energy_above_hull_meV_per_atom": 22, "magnetic_order": "none"}, "notes_on_the_results": {"notes": ["VASP then ran HSE06 on five of the defect's structures and on the perfect cell, with the atoms held. Those are the states that were stable in r²SCAN or might become so, and the hybrid hasn't tested any other charge. The valence-band top is the perfect cell's highest level, moved by r²SCAN's step from its k-point to the true top, and the gap of 1.1 eV is HSE06's by our DFT code. These values leave out spin–orbit coupling, which narrows the ground state's gap by 0.11 eV.", "As the Fermi level rises through the gap, the defect's charge seems to go from +2 to 0. (+2/0) lies 0.29 eV above the valence-band top and 0.77 eV below the conduction-band bottom. It takes more than one electron at once (negative U), and there the charge +1 lies 0.66 eV higher. No negative state was found to be stable in the gap (though the crossing (0/−2) lies only 0.12 eV inside the conduction band).", "Counting from the valence-band top, the study from r²SCAN+rVV10's energies, in the same gap, has (+2/0) at 0.16 eV; (0/−2) at 1.01 eV.", "At a charge of +2, one In atom nearby moves 1.0 Å away from the site, and then has 1 S at 2.44 Å and 2 Te at 2.74 Å, while one other In atom moves 0.9 Å away from the site. At a charge of 0, its 2 nearest In (at first 2.80 Å away) move about 0.55 Å inwards, and its 2 nearest Ag (at first 2.81 Å away) move about 0.55 Å outwards.", "That near the valence-band top, and at so high a charge, (+2/0) may not lie in the gap at all, given the error of the correction for the cell's size.", "The study in r²SCAN has these doubts, which the hybrid hasn't tested. A separate search, for the crystal's doping limits, found this defect lower, with a formation energy at the valence-band top of 3.55 eV at a charge of −2, though perhaps on another site. So a stable charge or a level may be missing or wrong here."]}, "run_times": {"this_property": ["Our DFT code, r²SCAN single point, 2 runs (8 atoms): 9 s (36 k-points) and 50 s (147 k-points) on 4 vCPUs.", "Our DFT code, r²SCAN single point with band energies, 3 runs (8 atoms): from 18 s (96 k-points, bands at 5 k-points) to 88 s (96 k-points, bands at 141 k-points) on 4 vCPUs, summing to 2.1 min.", "Our DFT code, HSE06 single point with band energies (8 atoms, 60 k-points, bands at 1 k-point): 2.1 min on 16 vCPUs (AMD EPYC).", "Our DFT code, HSE06 single point (8 atoms, 60 k-points): 2.0 min on 16 vCPUs (AMD EPYC).", "Our DFT code, r²SCAN DFPT Γ-point phonons, permittivity and Born charges with their ground state (8 atoms, 147 k-points, further k-points of its own for the field's response): 9.1 min on 4 vCPUs (Intel Xeon 6975P-C).", "pydefect, finite-size charge corrections, 22 runs: 2 to 3 s each on 4 vCPUs, summing to 45 s.", "Its runs, timed or not, include those on the perfect crystal, and the semilocal search for the defect's structures."]}}